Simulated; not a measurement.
{"fragment": "Ni(tmeda)Cl2", "formula": "NiC6H16N2Cl2", "abbreviations": {"tmeda": "tetramethylethylenediamine, C6H16N2"}, "face": "NiAl(100)", "about": "Part of a network of reactions for the thermal atomic layer deposition of NiAl on itself. The slab was cut from the crystal at rev-vdW-DF2's lattice (a = 2.881 Å), and is 8.6 Å thick, with its lowest 57% of atoms held and Al outermost. In rev-vdW-DF2 its surface energy is 26% above that of the lowest face that was tried, (110), at chemical potentials midway between those of the film's equilibria with its two neighbouring solids. In rev-vdW-DF2's tests of this slab with Cl, CO and an adatom, a finer k-mesh than the energies' moved an energy of adsorption by up to 0.02 eV (1.4%), a wider cell (where the site was the same) by 0.007 eV (0.4%), and more held layers by 0.03 eV (1.9%), where the percentages are of those energies' mean size.", "method": "Plane-wave PAW DFT. rev-vdW-DF2 made the structures and vibrations, from starts that learned potentials proposed, and r²SCAN+rVV10, optB88-vdW and RPBE are single points on those structures. optB88-vdW is close kin to rev-vdW-DF2, so their agreement shows little, and RPBE has no dispersion, so it binds large fragments too weakly. A star marks what is adsorbed. Each fragment is alone in its cell on a clean face, where a film that grows is crowded and rough. Energies are electronic, with no zero-point energy unless they say so. The slab is Al72Ni54, with its lowest 72 atoms held, in a cell of 1.49 nm² by 27.5 Å, with a dipole correction. Its k-mesh is 2×2 shifted for structures and 3×3 shifted for energies, which are extrapolated from a Gaussian smearing of 0.2 eV. Each energy had a search for lower electronic states. rev-vdW-DF2's also tested for a magnet, and the other methods have spin only where it found one. Free molecules and solids were relaxed in rev-vdW-DF2 too, in cells and meshes of their own, and each method has one cutoff for them and the slab. Atoms count as bonded within 1.22 times the sum of their covalent radii plus 0.1 Å, and hollows of different stacking aren't told apart. Wavenumbers are with the slab held still, so by the reduced mass the stretch of a bond to one of its atoms is too low, by up to about half where that atom is much the lighter.", "search": "The learned potential PET-MAD relaxed 112 starts, which were made by bringing the free molecule down onto the face, so a form that lies behind a barrier isn't among them. It then tried 96 changes to the lowest. Another learned potential relaxed 144 more starts. DFT relaxed 7 of the proposed structures. Its state came from none of those searches' starts, but from a second search or a saddle's descent.", "known_errors": ["Against 9 binding energies of H, O and small molecules on Ru, Rh and Ir, derived from measurements, the mean absolute error was 0.33 eV (29% of the mean size) in rev-vdW-DF2, 0.49 (43%) in r²SCAN+rVV10, 0.33 (29%) in optB88-vdW and 0.29 (25%) in RPBE. In rev-vdW-DF2, all of them were too strong. RPBE's error is mostly that of NH₃ and two alkanes, which it binds too weakly or not at all. In rev-vdW-DF2, 7 differences between them of over 0.2 eV (0.61 on average) were 25% off, and 100% had the right sign. So rev-vdW-DF2 missed our pass mark (0.2 eV and 25%, with differences under 50% off and 85% right in sign). Trends between faces are barely tested. No measured case had a halogen, a precursor or a large ligand, or was on Mo or a compound.", "In all 26 whole reactions that were checked against tabulated enthalpies (of metal halides, carbonyls and RuO₄), all four methods put the way from the gaseous precursor to the film too far uphill, by a mean 1.6 to 1.9 eV a molecule (47% to 57% of the mean size). Their spread doesn't show this error, and how it's shared among the steps is unknown.", "A random 75 early fragments were searched again, about three times as hard and from another seed. In rev-vdW-DF2 that found a state over 0.1 eV lower (3% of a mean formation energy) in 6 of them, by at most 0.8 eV. The larger ones among them had had about 50 to 65 starts on PET-MAD, where later ones have 112."], "first_starts_that_became_something_else_on_PET-MAD": {"Ni(tmeda)Cl* + Cl*": 22, "Ni(tmeda)* + 2 Cl*": 15}, "adsorption_energy_eV": {"reaction": "Ni(tmeda)Cl2(g) → Ni(tmeda)Cl2*", "rev-vdW-DF2": -5.21, "r²SCAN+rVV10": -4.85, "optB88-vdW": -5.31, "RPBE": -3.3, "range": "2.01 eV, 43% of their mean size (0.46 eV without RPBE)", "signs": "agree"}, "formation_energy_eV": {"reaction": "Ni(solid) + 6 CH4(g) + 2 NH3(g) + 2 HCl(g) → Ni(tmeda)Cl2* + 8 H2(g)", "rev-vdW-DF2": -0.11, "r²SCAN+rVV10": 0.22, "optB88-vdW": -0.44, "RPBE": 3.54, "range": "3.98 eV, 369% of their mean size (0.66 eV without RPBE)", "signs": "differ"}, "desorption": {"about": "Whole, by detailed balance with an ideal gas, assuming that every collision sticks with no barrier, on 15 sites a nm². It may react sooner. The adsorbate's atoms vibrate harmonically on a rigid slab, with imaginary modes and those under 50 cm⁻¹ raised to that, which understates the entropy of what is loosely bound.", "°C": [200, 300, 400], "rev-vdW-DF2_zero_point_change_on_adsorbing_eV": -0.03, "free_energy_of_adsorption_at_10_Pa_eV": {"rev-vdW-DF2": [-3.84, -3.56, -3.28], "r²SCAN+rVV10": [-3.48, -3.2, -2.93], "optB88-vdW": [-3.95, -3.67, -3.39], "RPBE": [-1.93, -1.66, -1.38]}, "log10_rate_constant_per_s": {"rev-vdW-DF2": [-37.2, -27.6, -21.0], "r²SCAN+rVV10": [-33.4, -24.5, -18.3], "optB88-vdW": [-38.3, -28.6, -21.8], "RPBE": [-16.9, -10.9, -6.7], "range": [21.4, 17.7, 15.1], "range_without_RPBE": [4.9, 4.1, 3.5]}}, "in_rev-vdW-DF2": {"bonded": "Ni to 4 Al; N to 1 Al; Cl to 1 Al (×2)", "bonds_to_the_slab_Å": {"Ni1–Al(s)": [2.36, 2.41, 2.59, 2.67], "N17–Al(s)": [2.25], "Cl26–Al(s)": [2.25], "Cl27–Al(s)": [2.27]}, "own_bonds_Å": {"Ni1–N6": 2.16, "C2–N6": 1.48, "N6–C7": 1.49, "N6–C11": 1.48, "C11–C14": 1.52, "C14–N17": 1.5, "N17–C18": 1.49, "N17–C22": 1.49, "Ni1–Cl26": 2.64, "Ni1–Cl27": 2.48}, "bader_charge_e": -2.38, "bader_charges_e": {"Ni1": -0.68, "C2": 0.3, "N6": -0.92, "C7": 0.28, "C11": 0.3, "C14": 0.27, "N17": -1.09, "C18": 0.26, "C22": 0.27, "Cl26": -0.8, "Cl27": -0.79}, "work_function_eV": {"clean": 4.24, "with_it": 3.22}, "largest_move_of_a_slab_atom_Å": 0.19, "wavenumbers_cm-1": "61 64 66 76 99 104 124 136 145 151 157 169 193 217 221 230 248 257 262 290 299 308 328 342 350 439 449 469 495 525 782 805 847 955 970 990 1005 1050 1063 1077 1092 1116 1129 1169 1173 1209 1224 1258 1298 1331 1373 1384 1392 1406 1410 1419 1421 1423 1427 1436 1439 1441 1446 1449 1457 2855 2886 2886 2890 2892 2896 2905 2931 2965 2979 2980 3003 3018 3018 3057 3071", "poses_and_their_eV_above_it_on_the_structures_mesh": [["Ni to 4 Al; N to 1 Al; Cl to 1 Al (×2)", 0.0], ["Ni to 4 Al; Cl to 1 Al (×2)", 0.55], ["Ni to 4 Al; Cl to 1 Al (×2)", 0.83]], "structure_Å": "Ni1 0.00 0.00 1.47; C2 0.50 0.23 4.41; H3 1.25 -0.56 4.27; H4 0.73 0.80 5.33; H5 -0.48 -0.25 4.51; N6 0.47 1.14 3.24; C7 -0.57 2.17 3.49; H8 -1.55 1.69 3.56; H9 -0.58 2.89 2.66; H10 -0.35 2.71 4.43; C11 1.75 1.88 3.14; H12 1.83 2.56 4.01; H13 1.67 2.52 2.24; C14 2.98 1.01 3.04; H15 2.78 0.10 2.44; H16 3.29 0.67 4.05; N17 4.15 1.71 2.42; C18 5.35 0.91 2.79; H19 5.47 0.90 3.88; H20 5.23 -0.13 2.44; H21 6.25 1.36 2.33; C22 4.33 3.06 3.02; H23 5.28 3.48 2.67; H24 4.36 2.98 4.12; H25 3.53 3.73 2.71; Cl26 -2.49 -0.25 2.30; Cl27 0.23 -2.31 2.33; Al(s) -0.08 1.82 -0.03; Al(s) 1.89 -0.21 -0.02; Al(s) -2.18 -0.21 0.07; Al(s) -0.10 -2.28 0.09; Al(s) 3.98 1.85 0.18"}, "doubts": ["Some of these results are doubtful; see the notes after them."], "notes_on_the_results": {"doubts": ["Each method takes the free molecule at its own lowest spin, with 0 unpaired electrons in rev-vdW-DF2, but 2 in r²SCAN+rVV10 and 2 in RPBE. On the surface they all began from rev-vdW-DF2's spin, so one that favours another may bind it too weakly, by up to several tenths of an eV.", "In DFT 3 of its 7 starts didn't stay whole, and the lowest of those became Ni(tmeda)Cl* + Cl*, so this minimum may be a high and short-lived one, whose energy is no guide to how strongly the face binds it."]}, "run_times": ["a search for a fragment's poses with the learned potential PET-MAD (153 atoms): 1,703 s on 16 vCPUs (AMD EPYC).", "relaxations with a learned potential, and not DFT (153 atoms): 45 s on one shared H100.", "rev-vdW-DF2 relaxation of a slab, 8 runs (126 to 153 atoms): 69 to 3,995 s each on 16 vCPUs (AMD EPYC, Intel Xeon).", "rev-vdW-DF2 single point on a slab, with a search for lower electronic states, 3 runs (126 to 153 atoms): 41 to 1,247 s each on 16 vCPUs (AMD EPYC, Intel Xeon).", "r²SCAN+rVV10 single point on a slab, with a search for lower electronic states, 2 runs (126 to 153 atoms): 311 to 829 s each on 16 vCPUs (Intel Xeon).", "optB88-vdW single point on a slab, with a search for lower electronic states, 2 runs (126 to 153 atoms): 94 to 259 s each on 16 vCPUs (AMD EPYC, Intel Xeon).", "RPBE single point on a slab, with a search for lower electronic states, 2 runs (126 to 153 atoms): 140 to 196 s each on 16 vCPUs (Intel Xeon).", "rev-vdW-DF2 force constants of an adsorbate by finite differences in the DFT code, 5 runs (153 atoms): 741 to 2,794 s each on 16 vCPUs (AMD EPYC, Intel Xeon)."]}